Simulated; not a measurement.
{"material": "amorphous SiO₂/largely crystalline HfO₂ with an oxide layer of 75% Ag and 25% Ti", "family": "dipole layers between amorphous silica and largely crystalline hafnia", "design": {"dopant": "Ag", "codopant": "Ti", "share": 25}, "added_cations_1e14_per_cm2": {"Ag": 5.44, "Ti": 1.81}, "method": "Learned potentials made this structure. NEP89 quenched the two films, and PET-MAD relaxed them, and then, with every mass set to 25 u, melted the middle of the stack at 5000 K, held it at 3200 K for 4.5 ps, cooled it to 1400 K in 9 ps and then to 100 K, and relaxed it. r²SCAN at 500 eV (PAW, Γ point, dipole correction) then relaxed it for up to 12 steps, towards 0.12 eV/Å. Atoms tagged 0 stayed where the potentials put them, and those tagged 2 moved as one body. The undoped stacks' and crystalline oxides' values were calculated beforehand in the DFT code, with the same PAW files. A threshold shift is the vacuum step of a blank, which is the same stack with a layer of HfO₂, less this stack's.", "check_against_measurements": "This method missed its check: for six elements, differences between mean shifts were 0.32 V off, where 0.25 was allowed and predicting no change gives 0.44. That supports a large change's direction, and not its size. The other quantities are unchecked. No measured shift was compared for Ag. Measured with Ti alone, in other stacks: about +0.25 V for 1 nm of its oxide (Maeng et al., Applied Physics Letters 96, 082905, 2010).", "limits": "There is no silicon channel, gate metal or fixed charge, and the layer was put at the interface by hand. The potentials have no explicit long-range electrostatics. PET-MAD's energies favour large dipoles more than r²SCAN's do, so it probably exaggerates differences between layers. The slab's free faces can set its gap. The melt's height is fixed by an assumed volume for each oxide, which the added thickness mostly repeats.", "note": "This is one small glass. Its step scatters from glass to glass by 0.6 to 1.2 V, depending on the layer, so only the mean of many is a prediction. A state's shares are as the DFT code divides it among the atoms, and another division would give other shares.", "zero_of_the_shifts": "The blank only adds HfO₂ to HfO₂, which should shift nothing, yet its vacuum step lies 0.26 ± 0.05 V from that of the stack with no layer, for an unknown cause. So the zero of these shifts is unsure by about that much, and those from the blank were mostly more negative than the measured ones.", "threshold_shift_of_all_cells_V": {"mean": -0.882, "standard_error": 0.079, "cells": 122, "mean_from_the_stack_with_no_layer": -0.603}, "r2SCAN": {"vacuum_step_hafnia_less_silica_eV": 0.218, "slab_gap_eV": 2.697, "highest_filled_state_shares": {"Si": 0.0, "O": 0.41, "Hf": 0.02, "Ag": 0.56, "Ti": 0.0}, "lowest_empty_state_shares": {"Si": 0.03, "O": 0.3, "Hf": 0.02, "Ag": 0.14, "Ti": 0.5}, "threshold_shift_V": -1.727, "largest_force_left_eV_per_angstrom": 0.081, "dopants": {"Ag": {"effective_coordination_number": 2.98, "oxygen_bond_angstrom": 2.266, "share_of_its_oxygens_on_Si": 0.6, "share_of_its_oxygens_on_Hf": 0.47}, "Ti": {"effective_coordination_number": 4.26, "oxygen_bond_angstrom": 1.868, "share_of_its_oxygens_on_Si": 0.6, "share_of_its_oxygens_on_Hf": 0.4}}, "Si_O_Si_bridges": 42, "oxygens_on_one_Si": 12, "O_O_bonds": 0}, "structure_from_the_learned_potentials": {"cell_angstrom": [10.5, 10.5, 29.0], "elements": "Si O O O O O O Si O Si O O Si O Si Si O O O O O O O Si O Si Si Si O Si O O Si O Si O O O Si Si O O O O O O Si Si O O O O O O Si Si O O O O O Si Si O O O O Si O Si O Si O Hf Hf O Hf Hf Hf O O Hf Hf O O Hf Hf O Hf O O O O O O O Hf O Hf Hf O O O Hf O O O O O O Hf O O Hf O O O Hf O O O Hf O O O Hf O Hf O O O O O O O Hf Hf O Hf Hf O O O O O Ag O Ag O O Ti O Ag Ag Ti O O Ag Ag", "tags": "000101010101000101100110101010011100000101101001111000110010110010111110122221212221221211212122211112212211221111111222222112211121212112212111111111111111111", "positions_angstrom": [[4.192, 7.309, 6.464], [10.113, 2.678, 7.14], [5.676, 0.878, 5.342], [4.495, 4.533, 12.269], [7.445, 2.252, 6.847], [4.681, 7.133, 12.393], [2.158, 2.069, 6.618], [4.739, 8.728, 11.927], [2.629, 6.923, 6.236], [1.291, 2.109, 12.696], [1.363, 6.406, 8.564], [0.104, 3.144, 12.915], [7.486, 5.762, 8.798], [6.693, 7.176, 8.685], [5.198, 10.013, 6.161], [8.495, 0.288, 10.017], [8.448, 8.192, 6.597], [7.832, 5.414, 10.353], [8.939, 7.674, 11.253], [10.499, 6.681, 6.197], [5.989, 3.708, 5.474], [3.659, 2.926, 10.496], [0.879, 8.086, 10.499], [3.377, 1.341, 7.414], [9.769, 10.222, 10.877], [1.363, 6.176, 6.937], [8.24, 0.975, 15.085], [5.959, 2.256, 6.224], [3.298, 9.356, 12.245], [1.162, 3.162, 7.3], [6.44, 9.789, 7.182], [9.13, 5.604, 12.822], [1.217, 6.502, 10.16], [5.282, 1.86, 12.289], [8.837, 1.728, 7.445], [5.156, 6.067, 6.104], [8.263, 9.516, 9.0], [6.666, 4.734, 7.844], [5.213, 7.354, 9.302], [2.536, 4.677, 15.675], [4.788, 8.552, 5.558], [7.502, 0.606, 16.461], [4.87, 5.964, 10.05], [4.737, 2.256, 7.324], [7.355, 0.686, 11.1], [1.644, 3.34, 8.856], [6.424, 5.077, 6.25], [6.457, 0.722, 12.456], [7.183, 1.042, 13.845], [2.826, 2.665, 12.99], [4.076, 4.147, 15.522], [8.926, 6.031, 8.115], [8.643, 1.626, 9.052], [3.774, 10.405, 6.83], [4.112, 2.95, 12.058], [9.044, 6.025, 11.296], [4.245, 7.67, 8.061], [7.83, 5.786, 5.75], [5.045, 8.614, 10.314], [1.404, 4.589, 6.613], [2.53, 6.098, 11.073], [10.155, 8.743, 11.443], [8.938, 6.659, 6.604], [8.978, 0.225, 6.832], [9.121, 10.155, 14.672], [2.813, 1.052, 8.911], [10.471, 5.608, 10.606], [2.311, 2.3, 9.891], [1.372, 1.742, 11.059], [4.113, 5.891, 11.481], [5.859, 9.693, 12.586], [8.029, 9.513, 7.39], [10.266, 6.599, 17.936], [9.453, 1.467, 23.231], [4.205, 9.3, 22.13], [0.706, 7.861, 23.655], [5.954, 1.465, 23.232], [0.432, 2.392, 16.777], [9.453, 6.716, 23.23], [0.133, 1.285, 18.674], [2.455, 8.184, 21.838], [7.703, 9.303, 22.134], [2.454, 6.713, 23.227], [7.879, 6.498, 19.026], [0.701, 5.42, 23.597], [0.704, 4.05, 22.129], [5.958, 7.455, 19.693], [7.699, 5.423, 23.604], [2.329, 2.206, 19.623], [0.538, 8.943, 19.95], [7.705, 2.615, 23.658], [1.163, 0.765, 13.573], [5.954, 2.936, 21.842], [0.76, 0.43, 16.292], [7.705, 7.864, 23.658], [4.203, 7.861, 23.656], [7.702, 4.053, 22.132], [9.293, 9.223, 18.03], [8.563, 5.315, 17.412], [6.042, 2.285, 19.641], [6.701, 5.451, 16.704], [2.454, 2.933, 21.837], [4.202, 2.612, 23.656], [4.127, 9.64, 18.151], [7.699, 0.174, 23.606], [9.442, 0.214, 21.647], [9.271, 2.242, 15.288], [5.754, 3.17, 17.923], [0.706, 2.612, 23.656], [2.449, 0.209, 21.645], [0.838, 9.941, 18.202], [4.905, 5.994, 18.98], [0.678, 8.369, 15.579], [4.981, 4.862, 17.419], [5.514, 0.546, 18.714], [1.379, 3.581, 15.465], [2.317, 8.456, 17.73], [0.704, 9.3, 22.13], [9.453, 8.188, 21.842], [5.949, 0.213, 21.646], [0.701, 0.171, 23.599], [4.204, 4.051, 22.129], [2.45, 5.459, 21.645], [7.65, 3.638, 20.041], [4.404, 8.729, 20.013], [5.954, 6.713, 23.231], [5.948, 5.462, 21.644], [7.363, 10.135, 18.176], [4.139, 2.955, 20.05], [2.165, 2.767, 17.772], [4.204, 0.17, 23.602], [7.886, 1.185, 19.362], [5.955, 8.186, 21.843], [0.706, 3.373, 20.114], [9.442, 5.463, 21.645], [1.414, 6.972, 16.821], [9.355, 2.564, 19.684], [9.454, 2.937, 21.842], [2.454, 1.464, 23.229], [9.352, 7.84, 19.517], [4.204, 5.419, 23.601], [4.101, 10.264, 16.287], [2.584, 0.306, 18.888], [2.744, 5.394, 17.185], [9.283, 5.158, 15.564], [2.221, 7.609, 13.434], [5.999, 8.574, 17.959], [3.534, 10.045, 14.331], [0.199, 8.799, 12.947], [7.659, 8.902, 20.026], [9.258, 3.997, 13.976], [9.455, 3.538, 17.874], [4.226, 1.884, 16.099], [5.944, 3.927, 14.471], [0.37, 9.94, 14.615], [2.011, 6.05, 14.968], [7.708, 3.558, 13.493], [9.513, 7.174, 14.493], [2.455, 9.679, 10.101]]}, "structure_after_r2SCAN": {"cell_angstrom": [10.5, 10.5, 29.0], "elements": "Si O O O O O O Si O Si O O Si O Si Si O O O O O O O Si O Si Si Si O Si O O Si O Si O O O Si Si O O O O O O Si Si O O O O O O Si Si O O O O O Si Si O O O O Si O Si O Si O Hf Hf O Hf Hf Hf O O Hf Hf O O Hf Hf O Hf O O O O O O O Hf O Hf Hf O O O Hf O O O O O O Hf O O Hf O O O Hf O O O Hf O O O Hf O Hf O O O O O O O Hf Hf O Hf Hf O O O O O Ag O Ag O O Ti O Ag Ag Ti O O Ag Ag", "tags": "000101010101000101100110101010011100000101101001111000110010110010111110122221212221221211212122211112212211221111111222222112211121212112212111111111111111111", "positions_angstrom": [[4.192, 7.309, 6.464], [10.113, 2.678, 7.14], [5.676, 0.878, 5.342], [4.382, 4.535, 12.284], [7.445, 2.252, 6.847], [4.622, 7.134, 12.383], [2.158, 2.069, 6.618], [4.646, 8.717, 11.893], [2.629, 6.923, 6.236], [1.152, 2.044, 12.658], [1.363, 6.406, 8.564], [-0.07, 3.043, 12.838], [7.486, 5.762, 8.798], [6.693, 7.176, 8.685], [5.198, 10.013, 6.161], [8.435, 0.295, 10.027], [8.448, 8.192, 6.597], [7.804, 5.363, 10.336], [8.854, 7.627, 11.232], [10.499, 6.681, 6.197], [5.989, 3.708, 5.474], [3.59, 2.949, 10.497], [0.777, 8.081, 10.451], [3.377, 1.341, 7.414], [9.67, 10.206, 10.924], [1.363, 6.176, 6.937], [8.044, 0.861, 15.028], [5.959, 2.256, 6.224], [3.184, 9.313, 12.152], [1.162, 3.162, 7.3], [6.44, 9.789, 7.182], [9.051, 5.546, 12.813], [1.164, 6.502, 10.156], [5.135, 1.838, 12.251], [8.837, 1.728, 7.445], [5.156, 6.067, 6.104], [8.263, 9.516, 9.0], [6.666, 4.734, 7.844], [5.213, 7.354, 9.302], [2.242, 4.563, 15.574], [4.788, 8.552, 5.558], [7.28, 0.441, 16.371], [4.851, 5.966, 10.052], [4.737, 2.256, 7.324], [7.245, 0.69, 11.055], [1.644, 3.34, 8.856], [6.424, 5.077, 6.25], [6.319, 0.717, 12.403], [7.006, 1.041, 13.799], [2.671, 2.656, 12.953], [3.775, 4.03, 15.398], [8.926, 6.031, 8.115], [8.643, 1.626, 9.052], [3.774, 10.405, 6.83], [3.988, 2.958, 12.071], [8.996, 5.98, 11.296], [4.245, 7.67, 8.061], [7.83, 5.786, 5.75], [5.023, 8.612, 10.296], [1.404, 4.589, 6.613], [2.488, 6.118, 11.048], [10.063, 8.702, 11.427], [8.938, 6.659, 6.604], [8.978, 0.225, 6.832], [8.93, 10.076, 14.528], [2.813, 1.052, 8.911], [10.434, 5.592, 10.607], [2.274, 2.281, 9.89], [1.302, 1.688, 11.011], [4.063, 5.894, 11.472], [5.75, 9.689, 12.553], [8.029, 9.513, 7.39], [9.942, 6.441, 17.888], [9.084, 1.305, 23.129], [3.836, 9.138, 22.028], [0.337, 7.7, 23.552], [5.585, 1.303, 23.129], [0.15, 2.286, 16.739], [9.084, 6.554, 23.128], [-0.204, 1.12, 18.581], [2.086, 8.022, 21.735], [7.334, 9.141, 22.031], [2.085, 6.551, 23.125], [7.528, 6.352, 18.928], [0.332, 5.259, 23.494], [0.335, 3.888, 22.026], [5.607, 7.293, 19.604], [7.33, 5.261, 23.501], [1.976, 2.027, 19.571], [0.181, 8.799, 19.854], [7.336, 2.454, 23.555], [1.031, 0.694, 13.522], [5.585, 2.774, 21.74], [0.511, 0.339, 16.219], [7.336, 7.703, 23.555], [3.834, 7.7, 23.554], [7.334, 3.891, 22.029], [8.947, 9.057, 17.936], [8.251, 5.154, 17.355], [5.687, 2.107, 19.555], [6.391, 5.245, 16.6], [2.085, 2.771, 21.734], [3.833, 2.45, 23.553], [3.78, 9.475, 18.071], [7.33, 0.012, 23.504], [9.073, 0.052, 21.544], [9.037, 2.149, 15.231], [5.391, 2.988, 17.829], [0.337, 2.45, 23.553], [2.08, 0.047, 21.543], [0.495, 9.776, 18.101], [4.586, 5.818, 18.874], [0.371, 8.285, 15.579], [4.651, 4.69, 17.323], [5.17, 0.382, 18.606], [1.067, 3.477, 15.396], [1.991, 8.277, 17.666], [0.336, 9.138, 22.027], [9.084, 8.026, 21.74], [5.58, 0.051, 21.543], [0.332, 0.009, 23.496], [3.835, 3.889, 22.026], [2.082, 5.297, 21.542], [7.293, 3.468, 19.93], [4.041, 8.554, 19.909], [5.585, 6.552, 23.128], [5.579, 5.3, 21.542], [7.019, 9.967, 18.086], [3.787, 2.774, 19.965], [1.87, 2.631, 17.722], [3.835, 0.009, 23.499], [7.533, 1.008, 19.271], [5.586, 8.025, 21.74], [0.346, 3.203, 20.018], [9.073, 5.301, 21.542], [1.083, 6.81, 16.765], [8.997, 2.383, 19.604], [9.085, 2.776, 21.74], [2.085, 1.302, 23.126], [9.004, 7.689, 19.436], [3.835, 5.258, 23.498], [3.755, 10.132, 16.206], [2.236, 0.146, 18.792], [2.435, 5.257, 17.093], [9.031, 5.043, 15.527], [2.085, 7.533, 13.438], [5.648, 8.407, 17.86], [3.306, 9.947, 14.238], [0.121, 8.717, 12.92], [7.297, 8.743, 19.925], [9.093, 3.897, 13.942], [9.135, 3.385, 17.805], [3.892, 1.77, 16.021], [5.828, 3.852, 14.537], [0.194, 9.864, 14.574], [1.704, 5.943, 14.882], [7.547, 3.529, 13.397], [9.203, 7.123, 14.508], [2.336, 9.678, 10.067]]}, "run_times": ["melt and quench of 2 cells with the learned potential PET-MAD, 64 runs (159 atoms): 2,038 to 5,096 s each on 4 vCPUs (AMD EPYC, Intel Xeon).", "r²SCAN relaxation, 122 runs (159 atoms): 91 to 1,051 s each on 16 vCPUs (AMD EPYC, Intel Xeon).", "HSE06 single point, 4 runs (159 atoms): 439 to 852 s each on 16 vCPUs (AMD EPYC, Intel Xeon)."]}